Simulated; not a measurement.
{"formula": "FeRh2Se4", "space_group": "C2/m", "property": "relaxed structure and formation energy", "method": {"name": "r²SCAN", "program": "dft", "known_error": "On compounds other than oxides and halides in our tests, it missed measured formation enthalpies by 0.06 eV per atom and volumes by 1.6% on average. Its competing phases and elements may have used any of our builds. Put on one zero, their energies agreed within 0.13 meV per atom in nine of ten, but about one magnetic run in fifty ended in another state."}, "notes": ["A learned potential took the relaxation's first steps, and DFT finished it. No distortion of lower symmetry was looked for, except any that an order of spins or orbitals brings, so the crystal may be unstable against one.", "The hull is built from a list of measured and predicted phases of these elements, in the same method. Most of those were relaxed by a learned potential and then loosely by DFT, which in a few left the potential's cell as it was.", "In our tests the cohesive energies of 22 transition metals missed by 0.4 eV per atom on average, and a compound carries its elements' errors in proportion.", "A label such as Se1 counts that element's sites, in the structure's order.", "A non-collinear magnetic order, of which none was calculated, may be lower.", "Its gap is called direct or indirect in the zone of the magnetic cell, which is twice as large as the crystal's primitive cell and folds its bands.", "r²SCAN's large moments can open a gap in a chalcogenide or pnictide of Fe, Co or Ni that is really a metal, as FeSe is, though a real gap may also be over twice as wide.", "r²SCAN can choose the wrong magnetic order, or give one to a crystal that really has none."], "structure": {"cell": {"a": 12.927, "b": 3.718, "c": 6.471, "beta": 120.75}, "sites": [["Fe", "2a", 0, 0, 0], ["Rh", "4i", 0.2559, 0, 0.2649], ["Se", "4i", 0.1328, 0, 0.4598], ["Se", "4i", 0.3676, 0, 0.0354]], "relaxed_in": "r²SCAN", "before_relaxation": {"source": "a calculated one from the Materials Project", "space_group": "C2/m", "cell": {"a": 12.518, "b": 3.74, "c": 6.482, "beta": 120.58}, "sites": [["Fe", "2a", 0, 0, 0], ["Rh", "4i", 0.2627, 0, 0.2801], ["Se", "4i", 0.1188, 0, 0.4458], ["Se", "4i", 0.3665, 0, 0.0247]]}}, "values": {"formation_energy_eV_per_atom": -0.442, "energy_above_hull_meV_per_atom": 41, "cohesive_energy_eV_per_atom": 4.11, "band_gap_eV": 0.07, "gap_is_direct": false, "least_direct_gap_eV": 0.29, "density_g_per_cm3": 7.18, "volume_Å3_per_atom": 19.09, "magnetic_order": "antiferromagnetic", "kind_of_order_is_decided_in_this_method": true, "net_moment_μB_per_formula_unit": 0.0, "dimensions_of_bonding": 3, "is_polar": false, "nearest_neighbours_Å": {"Rh–Se": 2.47, "Fe–Se": 2.56}, "neighbours": {"Fe": "6 Se (2 at 2.56 and 4 at 2.61 Å) and 2 Rh at 2.84 Å [FeSe₆ octahedron]", "Rh": "6 Se at 2.47 to 2.57 Å and 1 Fe at 2.84 Å [RhSe₆ octahedron, angles 83 to 98°]", "Se1": "3 Rh (2 at 2.47 and 1 at 2.48 Å) and 1 Fe at 2.56 Å", "Se2": "3 Rh (1 at 2.55 and 2 at 2.57 Å) and 2 Fe at 2.61 Å"}, "shortest_distances_of_other_pairs_Å": {"Rh–Rh": 3.63, "Fe–Fe": 3.72}, "lowest_mixture_of_other_formulas": [{"formula": "Rh2Se3", "space_group": "Pbcn", "share_of_atoms": 0.714, "formation_energy_eV_per_atom": -0.512, "structure_is_from": "the Materials Project"}, {"formula": "FeSe", "space_group": "P4/nmm", "share_of_atoms": 0.286, "formation_energy_eV_per_atom": -0.411, "structure_is_from": "the Materials Project"}], "energy_above_that_mixture_meV_per_atom": 41}, "notes_on_the_results": {"notes": ["Through its 6 Se, Fe shares faces with 2 Rh, edges with 2 Fe, and corners with 12 Rh. Through its 6 Se, Rh shares a face with 1 Fe, edges with 6 Rh, and corners with 6 Fe.", "The formation energy is relative to ferromagnetic bcc Fe, fcc Rh and trigonal Se.", "Another structure of this formula, one from the Materials Project in space group Cm, lies 5 meV per atom above the crystal, which counts as a tie, and its volume is about 4% smaller.", "The relaxed crystal is itself among the listed phases, one from the Materials Project, and the Materials Project or the COD lists a sample in its space group."]}, "run_times": {"relaxation_and_ground_state": ["r²SCAN single point, 4 runs: from 8 s (7 atoms, 72 k-points, spin-polarised) to 76 s (7 atoms, 784 k-points, spin-polarised) on 4 vCPUs, summing to 2.4 min.", "r²SCAN single point, 13 runs (spin-polarised, light settings): from 9 s (7 atoms, 384 k-points) to 48 s (28 atoms, 120 k-points) on 16 vCPUs (AMD EPYC), summing to 3.7 min.", "r²SCAN relaxation (7 atoms, 288 k-points, spin-polarised, 7 steps): 5 s on one H100 GPU.", "r²SCAN relaxation (14 atoms, 72 k-points, spin-polarised, 6 steps): 20 s on 16 vCPUs (AMD EPYC).", "r²SCAN single point with band energies, 2 runs (14 atoms, 150 k-points, spin-polarised): 27 s (bands at 160 k-points) and 39 s (bands at 57 k-points) on 16 vCPUs (AMD EPYC).", "r²SCAN single point with band energies, 2 runs (14 atoms, 150 k-points, spin-polarised): 30 s (bands at 15 k-points) and 92 s (bands at 30 k-points) on 4 vCPUs.", "Together these used 1.7 vCPU-hours and 5 s of an H100."]}}